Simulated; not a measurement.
{"formula": "BaYb2CuO5", "space_group": "Pnma", "property": "the electronic and static permittivities, Born charges and optical vibrations at Γ", "method": {"name": "the dielectric response, starting from the crystal as relaxed in r²SCANh", "program": "our DFT code", "run_in": "PBEsol+U", "as_run": ["A magnet's response isn't set up here in r²SCANh, and r²SCAN gave no gap of 0.3 eV or more, so the crystal was relaxed again in PBEsol+U, with a U of 7 eV on Cu and 5.4 eV on Yb. Its cell is then 1.0% smaller, and its gap on the k-mesh is 1.16 eV."], "in_general": "Perturbation theory gives the electronic permittivity and, except in most magnets, the Born charges. Where it can't take the ground state's functional, another stands in. Harmonic vibrations give the ions' part. Against measurements, r²SCAN's electronic permittivity was typically 5% off (HSE06's 2%), at worst 31% high or 66% low, and the top frequency 3%. Across 120 crystals, r²SCAN's static permittivity was typically 4% off below 20, and 21% above. Our DFT code gives the electrons' response and force constants. A repeat uses VASP. Our own scripts take slopes where runs give only forces or Berry phases, impose symmetry and sum rules, find the modes, and apply Gonze and Lee's formulas.", "caveats": ["In our tests on other crystals, without a U, PBEsol's electronic permittivity was typically 10% above measurement, and more at narrow gaps.", "In our tests r²SCAN's ε∞ was 7% above measurement in GaAs, but 29% in Cu₂O, whose band edge has d states."]}, "notes": ["Our DFT code calculated the response to a field and the vibrations at Γ by perturbation theory in PBEsol+U, for the relaxed crystal, in its magnetic order."], "caution": "Some of these results are doubtful; see the notes after them.", "values": {"electronic_permittivity": 5.36, "static_permittivity": 19.1, "refractive_index": 2.316, "birefringence": 0.151, "lowest_optical_vibration_at_Γ_in_cm⁻¹": 61, "highest_vibration_at_Γ_without_the_longitudinal_shift_in_cm⁻¹": 599, "highest_vibration_at_Γ_with_the_longitudinal_shift_in_cm⁻¹": 604}, "structure": {"cell": {"a": 12.009, "b": 5.592, "c": 7.055}, "sites": [["Ba", "4c", 0.096, 0.25, 0.0698], ["Yb", "4c", 0.2124, 0.25, 0.6163], ["Yb", "4c", 0.4262, 0.25, 0.8969], ["Cu", "4c", 0.3396, 0.25, 0.2843], ["O", "4c", 0.399, 0.25, 0.5842], ["O", "8d", 0.068, 0.5053, 0.6627], ["O", "8d", 0.2281, 0.0032, 0.3583]], "relaxed_in": "r²SCANh", "starting_structure": "a measured one from the Crystallography Open Database"}, "notes_on_the_results": {"notes": ["A magnet's response isn't set up here in r²SCANh, and r²SCAN gave no gap of 0.3 eV or more, so the crystal was relaxed again in PBEsol+U, with a U of 7 eV on Cu and 5.4 eV on Yb. Its cell is then 1.0% smaller, and its gap on the k-mesh is 1.16 eV. In our tests on other crystals, without a U, PBEsol's electronic permittivity was typically 10% above measurement, and more at narrow gaps.", "Electronic permittivity ε∞, with the ions held: 5.58 along a, 5.60 along b and 4.91 along c, with a mean of 5.36. Well below the gap and above the vibrations, the mean gives a refractive index of 2.316, and the birefringence is 0.151. In PBEsol+U, whose gaps are usually too narrow, the least direct gap is only 1.27 eV, so the index and the figures that follow from it may be too large. In our tests r²SCAN's ε∞ was 7% above measurement in GaAs, but 29% in Cu₂O, whose band edge has d states.", "Born charges in e, as means over directions, with their range over an element's sites: Ba +2.85, Yb +3.62 to +4.00, Cu +1.72, O −2.62 to −2.38.", "Static permittivity, with the ions free and the cell held: 17.8 along a, 19.8 along b and 19.7 along c, with a mean of 19.1. Of the 13.8 that the ions add to the mean, 1.94 comes from the vibration at 196 cm⁻¹ (kinetic energy 49% O, 31% Cu and 20% Yb), 1.85 from that at 265 cm⁻¹ (76% O and 17% Yb) and 1.59 from that at 93 cm⁻¹ (73% Ba and 16% Yb). The lowest vibration that adds 0.1 or more is at 93 cm⁻¹ (55% Ba and 41% Yb), and adds 0.19. The polar vibrations' mean frequency, weighted by what each adds and taken over inverse squares, is 167 cm⁻¹.", "Optical vibrations at Γ, without the longitudinal shift, run from 61 to 599 cm⁻¹, and number 105. The lowest one's kinetic energy is 58% Yb, 18% Ba and 14% O, and the highest one's 100% O. With the field that a long polar wave brings, the highest frequency in any direction is 604 cm⁻¹."], "on_the_method": {"caveats": ["In PBEsol+U, whose gaps are usually too narrow, the least direct gap is only 1.27 eV, so the index and the figures that follow from it may be too large."]}}, "run_times": {"this_calculation": ["Our DFT code, r²SCAN single point, 3 runs (36 atoms, spin-polarised): from 1.8 min (24 k-points) to 4.8 min (96 k-points) on 16 vCPUs (AMD EPYC), summing to 11 min.", "Our DFT code, r²SCAN relaxation (36 atoms, 48 k-points, spin-polarised, 7 steps): 6.2 min on 16 vCPUs (AMD EPYC).", "Our DFT code, PBEsol+U single point, 2 runs (36 atoms, 24 k-points, spin-polarised): 1.9 to 3.3 min each on 4 vCPUs (AMD EPYC).", "Our DFT code, PBEsol+U single point (36 atoms, 80 k-points, spin-polarised): 3.8 min on 16 vCPUs (Intel Xeon).", "Our DFT code, PBEsol+U search for the lowest filling of the orbitals (36 atoms, 8 k-points, spin-polarised, light settings): 2.8 min on 16 vCPUs (AMD EPYC).", "Our DFT code, PBEsol+U relaxation (36 atoms, 24 k-points, spin-polarised, 7 steps): 2.4 min on 16 vCPUs (AMD EPYC).", "Our DFT code, PBEsol+U single point with band energies, 2 runs (36 atoms, 80 k-points, spin-polarised): 84 s (bands at 16 k-points) and 2.0 min (bands at 62 k-points) on 16 vCPUs (AMD EPYC).", "Our DFT code, PBEsol+U DFPT Γ-point phonons, permittivity and Born charges with their ground state (36 atoms, 48 k-points, 192-point k-mesh for the field's response in a reduced basis, spin-polarised): 3.4 h on 32 vCPUs (Intel Xeon).", "Together these used 117 vCPU-hours."]}}